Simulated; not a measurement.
{"material": "amorphous Ge₄₆Te₅₄", "family": "selector and phase-change alloys", "design": {"base": "Ge", "second": "Te", "second_percent": 54, "third": null, "third_percent": 0, "fourth": null, "fourth_percent": 0}, "nominal_atomic_percent": {"Ge": 46.0, "Te": 54.0}, "method": "One cell of this glass, which learned potentials quenched from the melt and DFT then relaxed. One cell's values scatter about the glass's. The melts were cooled under a load, which was chosen to bring six trial glasses near their measured densities. So fast a quench leaves more disorder than a real glass has, and the composition may really crystallise or unmix. The cells were relaxed in r²SCAN+rVV10 at one k-point, without spin, first by VASP and then more tightly by our DFT code, which moved this cell's atoms by up to 0.24 Å. The density, the neighbours, the spectrum and HSE06's levels are our DFT code's, of the cells as it left them. The moduli, the formation energy and any dielectric constant are VASP's, of the cells as VASP had left them. A cell counts as relaxed if no force is over 0.15 eV/Å. A learned potential proposes how the ions follow a strain or a field, and directions in which it slides are pinned. That can leave one cell's modulus a fifth too high. The moduli are Voigt's averages, an upper bound. Neighbours are counted within 0.4 Å of the sum of their covalent radii but not across four-membered rings, and their means are over the atoms. The mean bond length averages each kind of bond's median. The formation energy is from the elements' crystals and molecules, whose runs had their own cutoff and k-meshes, with no correction. The electrons' responses are plain r²SCAN's. The spectrum is our DFT code's, of independent electrons on a 2×2×2 mesh, with the empty bands raised by HSE06's shift. Tauc's line is fitted where α is 100,000 to 400,000 per cm. The index is at 1550 nm, from that spectrum alone. The index leaves out the defects' absorption, below the Tauc gap or under 0.25 eV in r²SCAN. A nearly gapless cell's index can be a fifth from the others'. In plain r²SCAN this cell's gap is 0.41 eV at Γ, but 0.21 eV on the spectrum's mesh, so a gap at Γ overstates its band gap.", "check_against_measurements": {"summary": "Against measurements on chalcogenide films and glasses, this method's mean error, and its root-mean-square error in a change, were: density 3% low and 4% (32 cases, and 1 with no value); Young's modulus 14% low and 20% (32 cases); index 7% high and 11% (18 cases); dielectric constant κ 4% high and 24% (8 cases, and 2 with no value); Tauc gap 22% low and 29% (27 cases). Over amorphous materials of all sorts, they were 1% high and 2% for 50 bond lengths, and 1% high and 13% for 53 coordination numbers. Between like materials the Tauc gap did no better than predicting no change. There were too few cases to judge dielectric constant κ. No formation energy or thermal conductivity was compared. The check didn't have our DFT code's relaxation, spectra and levels, so the errors with those are untested.", "properties": {"density": {"bar": "met", "least_change_taken_as_resolved": "10%"}, "Young's modulus": {"bar": "missed, with an error in a change of 20%, against a bar of 13% and 44% for predicting no change", "least_change_taken_as_resolved": "22%"}, "refractive index": {"bar": "missed, with an error in a change of 11%, against a bar of 3.5% and 22% for predicting no change", "least_change_taken_as_resolved": "13%"}, "mean bond length": {"bar": "missed, with an error in a change of 2.7% among films, against a bar of 2% and 22% for predicting no change", "least_change_taken_as_resolved": "4%"}, "mean coordination number": {"bar": "missed, with an error in a change of 13% (15% among films), against a bar of 10% and 69% for predicting no change", "least_change_taken_as_resolved": "17%"}}, "failed": {"Tauc gap, between like materials": "an error in a change of 29%, against a bar of 9% and 24% for predicting no change"}}, "atoms_in_the_cell": {"Ge": 46, "Te": 54}, "density_g_per_cm3": 5.582, "youngs_modulus_gpa": null, "mean_coordination": 2.96, "mean_bond_length_angstrom": 2.729, "formation_energy_ev_per_atom": 0.066, "refractive_index": 4.82, "bulk_modulus_gpa": null, "shear_modulus_gpa": null, "hse06_gap_between_levels_at_gamma_ev": 0.595, "failures": ["It gave no response to a field. As VASP had left it, its gap in r²SCAN is under 0.25 eV, which is too narrow for a finite field."], "structure_from_the_learned_potential": {"cubic_cell_side_angstrom": 14.488, "positions_angstrom": {"Ge": [[8.003, 0.949, 4.861], [10.702, 5.396, 10.403], [8.542, 14.296, 8.435], [7.179, 3.67, 11.632], [6.947, 6.446, 9.122], [4.631, 7.229, 13.184], [5.131, 0.138, 7.092], [11.226, 0.215, 9.151], [3.721, 5.588, 3.414], [12.786, 4.176, 4.589], [5.415, 4.657, 5.128], [12.719, 11.904, 11.552], [3.062, 11.386, 8.235], [1.774, 9.693, 11.737], [0.132, 6.429, 2.575], [8.981, 10.601, 14.359], [5.231, 11.34, 0.248], [3.069, 6.165, 10.009], [10.199, 8.629, 0.776], [8.797, 0.844, 13.882], [9.613, 3.569, 2.708], [0.695, 4.925, 10.179], [10.652, 7.998, 8.304], [6.812, 7.762, 2.051], [4.486, 1.321, 3.768], [13.727, 6.63, 7.3], [4.256, 9.686, 2.241], [0.037, 13.74, 12.167], [12.875, 8.383, 3.56], [14.069, 9.097, 8.098], [1.882, 1.152, 11.889], [0.225, 6.728, 0.013], [5.138, 7.89, 5.884], [1.704, 10.303, 5.08], [14.133, 12.619, 7.14], [12.501, 9.406, 11.778], [11.717, 0.636, 5.326], [0.647, 3.133, 5.264], [12.396, 1.499, 1.259], [5.624, 12.504, 10.366], [1.119, 11.25, 0.211], [5.424, 2.017, 10.522], [10.88, 2.259, 12.822], [3.322, 2.882, 0.38], [9.154, 11.302, 10.528], [0.073, 4.895, 12.709]], "Te": [[3.623, 4.935, 12.27], [3.983, 8.652, 10.578], [4.363, 1.151, 12.917], [3.411, 2.137, 5.992], [5.134, 5.843, 1.157], [1.433, 5.333, 6.613], [7.428, 6.329, 11.692], [1.84, 2.587, 9.666], [2.887, 0.622, 1.889], [2.325, 7.834, 3.458], [6.843, 10.002, 13.039], [7.259, 6.678, 4.551], [5.867, 13.724, 4.48], [9.794, 0.946, 2.016], [10.491, 2.99, 5.389], [2.229, 8.374, 14.121], [7.359, 0.079, 11.028], [13.307, 0.836, 7.436], [12.247, 4.309, 2.011], [7.464, 3.144, 14.176], [14.25, 7.824, 10.723], [12.78, 4.557, 8.76], [6.39, 3.02, 3.208], [9.572, 2.914, 10.516], [12.758, 8.756, 14.387], [2.368, 11.633, 2.521], [10.354, 9.375, 3.231], [6.525, 8.91, 8.197], [10.057, 8.705, 11.012], [2.19, 8.8, 7.398], [11.495, 11.979, 9.149], [11.902, 4.826, 13.005], [9.867, 13.368, 5.727], [1.63, 4.054, 2.8], [3.686, 14.165, 9.461], [9.126, 5.742, 7.899], [13.542, 0.487, 3.503], [3.223, 11.958, 13.057], [8.823, 6.472, 0.585], [14.043, 13.569, 0.241], [0.722, 2.619, 13.931], [2.128, 12.857, 6.094], [8.401, 11.943, 2.015], [11.873, 6.587, 5.36], [0.667, 11.803, 9.516], [5.134, 10.303, 4.74], [13.432, 10.377, 5.296], [7.206, 1.927, 7.39], [6.64, 13.644, 0.67], [8.998, 9.681, 7.133], [12.797, 1.166, 11.255], [4.892, 5.084, 8.358], [6.647, 12.386, 7.822], [10.298, 12.334, 12.834]]}}, "structure_relaxed_by_dft": {"cubic_cell_side_angstrom": 14.492, "positions_angstrom": {"Ge": [[8.119, 1.063, 4.94], [10.766, 5.386, 10.5], [8.204, 14.286, 8.714], [7.235, 3.589, 11.511], [6.868, 6.373, 9.071], [4.636, 7.253, 13.309], [5.159, 0.241, 7.082], [10.721, 14.412, 8.39], [3.846, 5.506, 3.347], [12.929, 4.419, 4.493], [5.531, 4.551, 5.068], [12.619, 11.911, 11.436], [2.97, 11.371, 8.233], [1.689, 9.766, 12.018], [0.233, 6.327, 2.795], [9.053, 10.608, 14.344], [5.328, 11.373, 0.457], [2.954, 6.165, 10.116], [10.255, 8.571, 0.687], [8.93, 0.978, 13.997], [9.659, 3.718, 2.758], [0.703, 4.835, 10.344], [10.588, 7.945, 8.435], [7.033, 7.652, 1.985], [4.572, 1.214, 3.721], [13.768, 6.588, 7.331], [4.323, 9.598, 2.282], [14.295, 13.83, 12.08], [12.84, 8.543, 3.501], [13.877, 9.023, 8.165], [1.996, 0.821, 11.692], [0.294, 6.681, 0.216], [5.24, 7.756, 5.668], [1.261, 10.709, 5.044], [14.103, 12.872, 7.3], [12.405, 9.433, 11.83], [12.045, 0.887, 5.306], [0.649, 3.018, 5.231], [12.465, 1.672, 1.18], [5.407, 12.408, 10.548], [1.002, 11.18, 0.24], [5.335, 1.968, 10.455], [11.041, 2.364, 12.949], [3.297, 2.754, 0.333], [9.022, 11.201, 10.539], [0.32, 4.86, 12.886]], "Te": [[3.52, 4.981, 12.38], [3.644, 8.69, 10.418], [4.355, 1.087, 12.869], [3.39, 2.17, 5.849], [5.267, 5.811, 1.084], [1.411, 5.305, 6.589], [7.374, 6.277, 11.628], [1.818, 2.564, 9.682], [2.982, 0.472, 1.831], [2.472, 7.705, 3.592], [6.824, 10.045, 13.137], [7.433, 6.497, 4.473], [6.02, 13.713, 4.639], [9.902, 1.085, 2.076], [10.626, 3.129, 5.399], [2.293, 8.348, 14.3], [7.209, 14.486, 11.159], [13.687, 1.144, 7.349], [12.236, 4.432, 1.935], [7.328, 3.129, 14.097], [14.178, 7.923, 10.692], [12.869, 4.558, 8.843], [6.462, 2.931, 3.116], [9.688, 2.867, 10.609], [12.81, 8.84, 14.429], [2.357, 11.497, 2.643], [10.213, 9.16, 3.217], [6.436, 8.795, 7.999], [9.95, 8.648, 11.139], [1.979, 9.015, 7.079], [11.321, 11.81, 9.077], [12.103, 4.914, 12.958], [10.231, 13.521, 5.827], [1.74, 4.036, 2.673], [3.493, 14.113, 9.609], [9.129, 5.696, 7.919], [13.749, 0.666, 3.371], [3.268, 11.905, 13.268], [8.96, 6.349, 0.438], [13.892, 13.436, 0.162], [0.735, 2.417, 13.874], [2.09, 12.972, 6.1], [8.491, 11.892, 2.051], [11.903, 6.767, 5.427], [0.723, 12.042, 9.674], [5.448, 10.21, 4.639], [13.146, 10.82, 4.874], [7.291, 2.011, 7.479], [6.788, 13.686, 0.731], [8.969, 9.645, 7.207], [12.59, 1.118, 11.147], [4.666, 5.109, 8.376], [6.544, 12.345, 8.021], [10.24, 12.41, 12.742]]}}, "structure_as_vasp_had_left_it": {"cubic_cell_side_angstrom": 14.501, "positions_angstrom": {"Ge": [[8.13, 1.066, 4.932], [10.754, 5.4, 10.473], [8.223, 14.32, 8.735], [7.221, 3.623, 11.514], [6.865, 6.408, 9.065], [4.66, 7.274, 13.275], [5.162, 0.228, 7.066], [10.752, 14.423, 8.393], [3.821, 5.537, 3.389], [12.935, 4.404, 4.496], [5.517, 4.541, 5.088], [12.633, 11.918, 11.441], [3.025, 11.327, 8.307], [1.729, 9.775, 12.018], [0.185, 6.346, 2.776], [9.055, 10.614, 14.342], [5.307, 11.39, 0.437], [2.982, 6.186, 10.146], [10.261, 8.574, 0.688], [8.909, 0.998, 14.003], [9.659, 3.73, 2.787], [0.691, 4.887, 10.36], [10.598, 7.965, 8.417], [7.068, 7.663, 2.007], [4.581, 1.193, 3.711], [13.749, 6.586, 7.332], [4.206, 9.645, 2.257], [14.286, 13.866, 12.056], [12.843, 8.531, 3.524], [13.942, 9.027, 8.191], [1.987, 0.844, 11.686], [0.297, 6.712, 0.205], [5.231, 7.761, 5.659], [1.389, 10.531, 5.097], [14.165, 12.829, 7.279], [12.436, 9.435, 11.849], [12.061, 0.856, 5.294], [0.644, 2.996, 5.204], [12.468, 1.663, 1.17], [5.375, 12.444, 10.537], [0.99, 11.203, 0.154], [5.329, 1.989, 10.449], [11.033, 2.384, 12.952], [3.276, 2.735, 0.36], [9.038, 11.213, 10.526], [0.292, 4.87, 12.91]], "Te": [[3.545, 4.972, 12.4], [3.778, 8.667, 10.551], [4.352, 1.095, 12.869], [3.372, 2.139, 5.835], [5.225, 5.882, 1.132], [1.387, 5.296, 6.569], [7.374, 6.318, 11.628], [1.82, 2.611, 9.693], [2.972, 0.435, 1.831], [2.407, 7.736, 3.625], [6.819, 10.068, 13.126], [7.437, 6.487, 4.493], [6.048, 13.706, 4.623], [9.895, 1.097, 2.081], [10.65, 3.106, 5.422], [2.315, 8.365, 14.315], [7.203, 0.013, 11.174], [13.728, 1.1, 7.325], [12.235, 4.422, 1.932], [7.304, 3.164, 14.105], [14.212, 7.902, 10.728], [12.864, 4.541, 8.837], [6.445, 2.942, 3.11], [9.674, 2.878, 10.607], [12.833, 8.866, 14.459], [2.252, 11.528, 2.589], [10.226, 9.199, 3.215], [6.428, 8.827, 7.978], [9.977, 8.66, 11.148], [2.057, 8.924, 7.281], [11.358, 11.817, 9.069], [12.097, 4.946, 12.96], [10.235, 13.516, 5.821], [1.743, 4.052, 2.66], [3.485, 14.185, 9.58], [9.124, 5.718, 7.912], [13.767, 0.642, 3.353], [3.282, 11.941, 13.206], [8.971, 6.337, 0.436], [13.887, 13.458, 0.132], [0.71, 2.418, 13.89], [2.179, 12.861, 6.123], [8.494, 11.91, 2.04], [11.877, 6.745, 5.42], [0.749, 12.039, 9.691], [5.382, 10.223, 4.617], [13.245, 10.695, 5.055], [7.289, 2.017, 7.484], [6.781, 13.705, 0.72], [8.978, 9.674, 7.201], [12.56, 1.133, 11.124], [4.668, 5.132, 8.373], [6.575, 12.371, 8.029], [10.246, 12.427, 12.745]]}}, "notes_on_the_results": {"why_null": "Values of youngs_modulus_gpa, bulk_modulus_gpa and shear_modulus_gpa that aren't known to be sound are left out."}, "run_times": ["melt and quench on a learned NEP in LAMMPS, and an anneal on PET-MAD-S 1.6, 6 runs (100 atoms): 828 to 1,325 s each on 4 vCPUs (AMD EPYC).", "r²SCAN+rVV10 relaxation in our DFT code, 5 runs (100 atoms): 108 to 351 s each on 8 vCPUs (Intel Xeon).", "r²SCAN optical spectrum and HSE06 levels in our DFT code, 5 runs (100 atoms): 114 to 968 s each on 16 vCPUs (AMD EPYC, Intel Xeon)."]}